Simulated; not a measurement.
{"step": "C2* → 2 C*", "face": "NiSi(010)", "about": "Part of a network of reactions for the thermal atomic layer deposition of NiSi on itself. The slab was cut from the crystal at rev-vdW-DF2's lattice (a = 5.156, b = 3.364, c = 5.600 Å), and is 6.7 Å thick, with its lowest 40% of atoms held and Ni and Si outermost. In rev-vdW-DF2 its surface energy is 16% above that of the lowest face that was tried, (111), at chemical potentials midway between those of the film's equilibria with its two neighbouring solids. In rev-vdW-DF2's tests of this slab with Cl, CO and an adatom, a finer k-mesh than the energies' moved an energy of adsorption by up to 0.01 eV (0.9%), a wider cell (where the site was the same) by 0.05 eV (3.9%), and more held layers by 0.03 eV (2.3%), where the percentages are of those energies' mean size. Large adsorbates in the wide cell also shift the top atoms sideways, by up to 0.5 Å, which those tests don't cover. ", "method": "Plane-wave PAW DFT in our DFT code. rev-vdW-DF2 made the structures and vibrations, from starts that learned potentials proposed, and r²SCAN+rVV10, optB88-vdW and RPBE are single points on those structures. optB88-vdW is close kin to rev-vdW-DF2, so their agreement shows little, and RPBE has no dispersion, so it binds large fragments too weakly. A star marks what is adsorbed. Each fragment is alone in its cell on a clean face, where a film that grows is crowded and rough. Energies are electronic, with no zero-point energy unless they say so. The slab is Ni40Si40, with its lowest 32 atoms held, in a cell of 1.16 nm² by 20 Å, with a dipole correction. Its k-mesh is 2×2 shifted for structures and 3×3 shifted for energies, which are extrapolated from a Gaussian smearing of 0.2 eV. Each energy had a search for lower electronic states. rev-vdW-DF2's also tested for a magnet, and the other methods have spin only where it found one. Wavenumbers are with the slab held still, so by the reduced mass the stretch of a bond to one of its atoms is too low, by up to about half where that atom is much the lighter. Reactants and products are each at their lowest found, and apart, from runs that aren't among those timed here. Atoms count as bonded within 1.22 times the sum of their covalent radii plus 0.1 Å, and hollows of different stacking aren't told apart.", "search": "The learned potential PET-MAD began 18 scans and 40 guesses with the bonds half made, and refined the lowest, which it also tried at 24 other places. Another learned potential climbed from 32 copies of the lowest tops. DFT tried 4 of the lowest paths, and a lower one may exist. Moves between sites and conformers are taken to be faster than the step. One calculator jumped between all these structures, which is the likely cause of any warning on its trajectory's energy.", "known_errors": ["Against 15 barriers of small molecules on Ru, Rh, Ir and NiAl, derived from measurements (three are those of functionals that match molecular beams, one of them RPBE), the mean absolute error was 0.41 eV (46% of the mean size) in rev-vdW-DF2, 0.50 (55%) in r²SCAN+rVV10, 0.35 (39%) in optB88-vdW and 0.16 (18%) in RPBE. On average rev-vdW-DF2 put the 7 from the gas 0.56 eV (77%) too low, the 5 splittings on the surface 0.29 eV (31%) too low and the 3 recombinations 0.28 eV (22%) too high. In rev-vdW-DF2, 29 differences between them of over 0.2 eV (0.87 on average) were 58% off, and 86% had the right sign. So rev-vdW-DF2 missed our pass mark (0.2 eV and 25%, with differences under 50% off and 85% right in sign). RPBE met it. Trends between faces are barely tested. No measured case had a halogen, a precursor or a large ligand, or was on Mo or a silicide.", "No measured case had B, Si, P, a bare cluster or a C–C scission, and the error in an energy of formation grows with each atom.", "A random 162 steps were searched again on PET-MAD alone, about three times as hard and from another seed. In rev-vdW-DF2 its top was over 0.1 eV lower (about 14% of a typical barrier) in 24, and that much higher in 11. Only 10 of the lower ones were converged saddles that lead to the products, and those were at most 0.5 eV lower.", "As a test of the program alone, VASP made r²SCAN+rVV10 single points on the same structures for 1099 steps of smaller fragments without spin. Its barriers differed from our DFT code's by a mean 0.004 eV (0.6% of their mean size), and by at most 0.03."], "outcome": "The top is a saddle that was converged on DFT's forces, with a negative curvature along its mode. DFT relaxations from its two sides gave the structures before and after it. Those could stop at 0.05 eV/Å, so either may be a shelf and no true minimum.", "top_above_the_reactants_eV": {"rev-vdW-DF2": 1.35, "r²SCAN+rVV10": 1.51, "optB88-vdW": 1.41, "RPBE": 1.44, "range": "0.16 eV, 11% of their mean size (0.16 eV without RPBE)"}, "reaction_energy_eV": {"rev-vdW-DF2": -0.07, "r²SCAN+rVV10": -0.14, "optB88-vdW": -0.02, "RPBE": 0.03, "range": "0.17 eV, of values near zero (0.12 eV without RPBE)", "signs": "too near zero to tell"}, "rates": {"about": "By transition-state theory, at kT/h over the highest in free energy of the top and the two sides, with no tunnelling, diffusion or count of equivalent paths. Where two fragments meet, a constant is per site, and is to be multiplied by both coverages. The adsorbate's atoms vibrate harmonically on a rigid slab, with imaginary modes and those under 50 cm⁻¹ raised to that, which understates the entropy of what is loosely bound.", "°C": [200, 300, 400], "forward": {"rev-vdW-DF2_zero_point_change_to_the_top_eV": -0.06, "rev-vdW-DF2_prefactor_over_the_top_at_300_°C_per_s": "5.2e+12", "log10_rate_constant_per_s": {"rev-vdW-DF2": [-1.0, 1.4, 3.1], "r²SCAN+rVV10": [-2.8, -0.1, 1.9], "optB88-vdW": [-1.7, 0.8, 2.6], "RPBE": [-2.1, 0.5, 2.4], "range": [1.8, 1.5, 1.2], "range_without_RPBE": [1.8, 1.5, 1.2]}}, "backward": {"rev-vdW-DF2_zero_point_change_to_the_top_eV": -0.05, "rev-vdW-DF2_prefactor_over_the_top_at_300_°C_per_s": "1.2e+13", "log10_rate_constant_per_s": {"rev-vdW-DF2": [-1.5, 1.1, 2.9], "r²SCAN+rVV10": [-4.0, -1.0, 1.1], "optB88-vdW": [-1.6, 1.0, 2.8], "RPBE": [-1.5, 1.1, 2.9], "range": [2.5, 2.1, 1.8], "range_without_RPBE": [2.5, 2.1, 1.8]}}}, "in_rev-vdW-DF2": {"apart": {"C2*": "C to 2 Ni and 1 Si; C to 1 Ni and 1 Si", "C*": "C to 2 Ni and 2 Si"}, "along_the_path": {"before": {"eV_against_the_top_on_the_structures_mesh": -0.43, "parting_C1–C2_Å": 1.47, "bonded": "C to 2 Ni and 2 Si; C to 2 Ni and 1 Si"}, "top": {"eV_against_the_top_on_the_structures_mesh": 0.0, "parting_C1–C2_Å": 1.99, "bonded": "C to 2 Ni and 2 Si (×2)"}, "after": {"eV_against_the_top_on_the_structures_mesh": -1.16, "parting_C1–C2_Å": 3.07, "bonded": "C to 2 Ni and 2 Si (×2)"}}, "at_the_top": {"bonds_to_the_slab_Å": {"C1–Si(s)": [1.85, 1.93], "C1–Ni(s)": [2.03, 2.05], "C2–Si(s)": [1.81, 2.07], "C2–Ni(s)": [1.94, 2.07]}, "bader_charge_e": -2.88, "bader_charges_e": {"C1": -1.46, "C2": -1.42}, "work_function_eV": {"clean": 5.01, "with_it": 4.96}, "d_band_centre_of_the_bonded_atoms_when_clean_eV": -2.02, "largest_move_of_a_slab_atom_Å": 0.77, "wavenumbers_cm-1": "335i 296 351 374 733 774", "structure_Å": "C1 0.00 0.00 0.30; C2 -0.83 -1.80 0.36; Ni(s) 0.00 0.32 -1.73; Si(s) 0.96 -1.64 0.60; Si(s) -1.35 1.24 0.05; Ni(s) 1.96 0.33 -0.07; Ni(s) -0.63 -2.26 -1.65; Si(s) -1.29 -3.81 0.19; Ni(s) -2.71 -2.03 -0.06"}}, "doubts": ["Some of these results are doubtful; see the notes after them."], "notes_on_the_results": {"doubts": ["C2* moves an atom of the slab by 1.47 Å, so it doesn't simply lie on the face as that was cut.", "The top moves an atom of the slab by 0.77 Å, so it doesn't simply lie on the face as that was cut."]}, "run_times": ["a search for a fragment's poses with the learned potential PET-MAD (82 atoms): 131 s on 16 vCPUs (AMD EPYC).", "a search for a step's saddles with the learned potential PET-MAD (82 atoms): 2,070 s on 16 vCPUs (AMD EPYC).", "rev-vdW-DF2 search for a saddle and its ends in our DFT code, with the learned potential PET-MAD choosing the steps, 2 runs (82 atoms): 299 to 905 s each on 16 vCPUs (AMD EPYC, Intel Xeon).", "rev-vdW-DF2 relaxation of a slab in our DFT code (80 atoms): 40 s on 16 vCPUs (Intel Xeon).", "rev-vdW-DF2 single point on a slab in our DFT code, with a search for lower electronic states, 3 runs (80 to 82 atoms): 25 to 672 s each on 16 vCPUs (AMD EPYC, Intel Xeon).", "r²SCAN+rVV10 single point on a slab in our DFT code, with a search for lower electronic states, 2 runs (80 to 82 atoms): 354 to 361 s each on 16 vCPUs (Intel Xeon).", "optB88-vdW single point on a slab in our DFT code, with a search for lower electronic states, 2 runs (80 to 82 atoms): 36 to 39 s each on 16 vCPUs (AMD EPYC).", "RPBE single point on a slab in our DFT code, with a search for lower electronic states, 2 runs (80 to 82 atoms): 29 to 48 s each on 16 vCPUs (AMD EPYC, Intel Xeon).", "searches for saddles and their ends with a learned potential, and not DFT (82 atoms): 23 s on one shared H100.", "rev-vdW-DF2 force constants of an adsorbate by finite differences in our DFT code (82 atoms): 175 s on 16 vCPUs (Intel Xeon)."]}